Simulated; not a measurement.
{"formula": "BaCr(PO4)2", "space_group": "C2/m", "property": "dielectric response", "method": {"name": "PBEsol+U (U = 2.8 eV on Cr) perturbation theory, at 0 K, in its magnetic order", "program": "dft", "known_error": "In our tests of PBEsol on magnetic insulators, nearly all with a U, the electronic permittivity was typically 17% above the measured one (17 crystals, whose mean errors ran from 5 to 40%), and the static one typically 15% off, mostly too high, and at worst by about 43% (19, many measured at room temperature)."}, "notes": ["The remaining notes are on the crystal's structure and ground state.", "r²SCAN+U can choose the wrong magnetic order, or give one to a crystal that really has none."], "caution": "Some of these results are doubtful; see the notes after them.", "structure": {"cell": {"a": 7.968, "b": 5.172, "c": 7.744, "beta": 95.67}, "sites": [["Ba", "2a", 0, 0, 0], ["Cr", "2c", 0, 0, 0.5], ["P", "4i", 0.373, 0, 0.7012], ["O", "4i", 0.2302, 0, 0.5504], ["O", "4i", 0.3167, 0, 0.8822], ["O", "8j", 0.0194, 0.2556, 0.3201]], "relaxed_in": "r²SCAN+U (U = 1 eV on Cr)", "starting_structure": "a calculated one, made by putting other elements into a structure from the Materials Project or the Crystallography Open Database and relaxing it with the learned potential PET-OMat"}, "values": {"static_permittivity": null, "electronic_permittivity": null, "ionic_permittivity": null, "refractive_index": null, "principal_refractive_indices": null, "birefringence": null, "reflectance_below_the_gap": null, "electronic_polarisability_Å3_per_formula_unit": null, "static_permittivity_tensor": null, "electronic_permittivity_tensor": null, "born_charges_e": null, "infrared_active_frequencies_cm-1": null, "permittivity_that_each_adds": null, "other_optical_frequencies_cm-1": null, "highest_polar_longitudinal_frequency_cm-1": null}, "ground_state": {"method": "r²SCAN+U", "program": "dft", "energy_above_hull_meV_per_atom": 7, "magnetic_order": "ferromagnetic", "kind_of_order_is_decided_in_this_method": false}, "notes_on_the_results": {"notes": ["In r²SCAN+U the gap is under 0.3 eV, so the crystal was relaxed again in PBEsol+U, with a U of 2.8 eV on Cr. These results are for that crystal, and the structure that is given is the one from which it began. The new cell is 0.7% smaller, and its gap on the k-mesh is 0.08 eV.", "The numbers that follow are only as calculated, and are too unsure to count as results. In PBEsol+U the gap is only 0.08 eV, under our limit of 0.1 eV, below which the response to a field may not be converged.", "The k-mesh may be coarse for the vibrations. It wasn't refined further, since a small error in their forces would change the static permittivity by under 4%.", "Electronic permittivity ε∞, with the ions held: 5.44 along b, and from 3.84 to 10.48 in the plane of a and c, with a mean of 6.58. Well below the gap and above the vibrations, the mean gives a refractive index of 2.566, and the birefringence is 1.278. The least direct gap is only 0.24 eV in PBEsol+U, whose gaps are usually too narrow, so the electronic permittivity and the figures that grow with it may be too large. In our tests r²SCAN's ε∞ was 7% above measurement in GaAs, but 29% in Cu₂O, whose band edge has d states.", "Born charges in e, as means over directions: Ba +2.93 (principal values +2.42, +2.53 and +3.85), Cr +5.05 (principal values +3.19, +5.02 and +6.94), P +4.45 (principal values +2.92, +4.70 and +5.72), O1 −2.24 (principal values −5.00, −1.04 and −0.68), O2 −1.89 (principal values −2.47, −1.62 and −1.58), O3 −2.15 (principal values −3.82, −1.58 and −1.06).", "Static permittivity, with the ions free and the cell held: 18.3 along b, and from 8.67 to 20.8 in the plane of a and c, with a mean of 15.9. Of the 9.35 that the ions add to the mean permittivity, 2.40 comes from the vibration at 70 cm⁻¹ (kinetic energy 58% Ba and 28% O), 1.29 from that at 324 cm⁻¹ (57% Cr and 34% O) and 1.25 from that at 141 cm⁻¹ (59% Ba and 28% O). The polar vibrations' mean frequency, weighted by what each adds and taken over inverse squares, is 116 cm⁻¹.", "Optical vibrations at Γ, without the longitudinal shift, run from 70 to 1129 cm⁻¹, and number 33. The lowest optical vibration's kinetic energy is 58% Ba and 28% O, and the highest one's 58% O and 42% P. With the field that a long polar wave brings, the polar vibrations reach 1127 cm⁻¹ at most, so the highest frequency is still the 1129 of one that isn't polar.", "The remaining notes are on the crystal's structure and ground state.", "The magnetic order is undecided, since the lowest states are too close to rank with confidence.", "In our tests on oxides of tetravalent or pentavalent Cr, so narrow a gap in r²SCAN with a U was typically a quarter of HSE06's. So it may be several times too narrow, though the only one that we could set against measurement was too wide."]}, "run_times": {"this_property": ["PBEsol+U single point, 8 runs (12 atoms, spin-polarised): from 7 s (36 k-points, light settings) to 16 s (64 k-points) on 4 vCPUs (AMD EPYC), summing to 86 s.", "PBEsol+U single point (12 atoms, 605 k-points, spin-polarised): 22 s on 16 vCPUs (AMD EPYC).", "PBEsol+U search for the lowest filling of the orbitals, 2 runs (12 atoms, 18 k-points, spin-polarised, light settings): 6 to 34 s each on 4 vCPUs (AMD EPYC).", "PBEsol+U relaxation (12 atoms, 256 k-points, spin-polarised, 7 steps): 28 s on 16 vCPUs (AMD EPYC).", "PBEsol+U single point with band energies, 3 runs (12 atoms, 605 k-points, spin-polarised): from 19 s (bands at 30 k-points) to 31 s (bands at 394 k-points) on 16 vCPUs (AMD EPYC), summing to 71 s.", "PBEsol+U DFPT Γ-point phonons, permittivity and Born charges with their ground state (12 atoms, 256 k-points, 720-point k-mesh for the density and further k-points of its own for the field's response, spin-polarised): 5.7 min on 16 vCPUs (AMD EPYC).", "Together these used 2.2 vCPU-hours."]}}